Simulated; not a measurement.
{"formula": "Pd3ScO6", "space_group": "Cmmm", "property": "band gap", "method": {"name": "HSE06, without phonons or spin–orbit coupling", "program": "dft", "known_error": "In our tests HSE06 left no gap in two magnets that are measured to have one of about 1 eV or more."}, "notes": ["The calculation keeps the crystal's symmetry, so it could miss a gap that needs orbitals or charges to order, or atoms to pair.", "Spin–orbit coupling, which is left out, can open a gap in a partly filled 4d or 5d shell.", "The remaining notes are on the crystal's structure and ground state.", "Without a U, r²SCAN can turn an insulating oxide or halide with moments into a metal.", "r²SCAN can give a metal moments that are too large, or that the real one lacks, and can choose the wrong order."], "caution": "The crystal's structure or ground state is in some doubt; see the notes after the results.", "values": {"band_gap_eV": 0.0, "sizes_of_the_largest_moments_within_atomic_spheres_μB": {"Pd": 0.3}}, "structure": {"cell": {"a": 6.932, "b": 9.877, "c": 3.325}, "sites": [["Pd", "2a", 0, 0, 0], ["Pd", "4f", 0.25, 0.25, 0.5], ["Sc", "2b", 0.5, 0, 0], ["O", "4j", 0, 0.3561, 0.5], ["O", "8p", 0.2166, 0.1269, 0]], "relaxed_in": "r²SCAN", "starting_structure": "a calculated one from the Alexandria database"}, "ground_state": {"method": "r²SCAN", "program": "dft", "energy_above_hull_meV_per_atom": 41, "band_gap_eV": 0.0, "magnetic_order": "antiferromagnetic", "kind_of_order_is_decided_in_this_method": false}, "notes_on_the_results": {"notes": ["The remaining notes are on the crystal's structure and ground state.", "The magnetic order is undecided, since the lowest states are too close to rank with confidence."]}, "run_times": {"this_property": ["HSE06 single point with band energies, 2 runs (10 atoms, 128 k-points, bands at 7 k-points, spin-polarised): 40 to 46 s each on 16 vCPUs (AMD EPYC).", "PBEsol+U single point, 6 runs (10 atoms, 45 k-points, spin-polarised): 7 to 14 s each on 4 vCPUs, summing to 63 s.", "PBEsol+U search for the lowest filling of the orbitals (10 atoms, 45 k-points, spin-polarised, light settings): 40 s on 4 vCPUs (AMD EPYC).", "Together these used 30 vCPU-minutes."]}}